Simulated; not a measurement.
{"formula": "TlVO2F2", "space_group": "P2_1/m", "property": "band gap", "method": {"name": "HSE06, without phonons or spin–orbit coupling, but for the values that name the coupling", "program": "dft", "known_error": "In our tests on 25 oxides of early transition metals to which it gave 2 to 4 eV, HSE06 missed the measured gap, mostly an edge of absorption, by 0.4 eV on average, and was usually too wide."}, "notes": ["The change that spin–orbit coupling makes to the gap is from HSE06 made self-consistent with it.", "In our tests on five halides of Tl or Pb, HSE06's gap with the coupling was 0.4 to 1.0 eV narrower than the measured one.", "Coordinates of k are in the reciprocal axes of the conventional cell."], "structure": {"cell": {"a": 7.017, "b": 3.536, "c": 8.048, "beta": 105.28}, "sites": [["Tl", "2e", 0.1225, 0.25, 0.2631], ["V", "2e", 0.3681, 0.25, 0.8278], ["O", "2e", 0.2157, 0.25, 0.642], ["O", "2e", 0.588, 0.25, 0.1139], ["F", "2e", 0.1695, 0.25, 0.9475], ["F", "2e", 0.6006, 0.25, 0.7574]], "relaxed_in": "r²SCAN", "starting_structure": "a calculated one, made by putting other elements into a structure from the Materials Project or the Crystallography Open Database and relaxing it with the learned potential PET-OMat"}, "values": {"band_gap_eV": 2.82, "gap_type": "indirect", "valence_top_at": "zone-boundary point k = (0.5, 0.5, −0.5)", "conduction_bottom_at": "zone-boundary point k = (0.5, 0, 0)", "least_direct_gap_eV": 3.4, "least_direct_gap_at": "zone-boundary point k = (0.5, 0, −0.5)", "band_gap_with_spin_orbit_eV": 2.82, "least_direct_gap_with_spin_orbit_eV": 3.39}, "ground_state": {"method": "r²SCAN", "program": "dft", "energy_above_hull_meV_per_atom": 19, "band_gap_eV": 1.96, "band_gap_with_spin_orbit_eV": 1.96, "magnetic_order": "none"}, "notes_on_the_results": {"notes": ["The remaining notes are on the crystal's structure and ground state.", "Another structure of this formula, one built by analogy with a form of LiVO₂F₂, in space group P2_1/c, lies 13 meV per atom below the crystal."]}, "run_times": {"this_property": ["HSE06 single point with band energies, 2 runs (12 atoms): 13 s (30 k-points, bands at 4 k-points) and 20 s (48 k-points, bands at 5 k-points) on 16 vCPUs (AMD EPYC).", "HSE06+SOC single point with band energies (12 atoms, 30 k-points, bands at 4 k-points): 82 s on 16 vCPUs (AMD EPYC).", "Together these used 31 vCPU-minutes."]}}